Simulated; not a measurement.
{"property": "adsorption energy", "adsorbate": "RuO4", "adsorbate_name": "ruthenium tetroxide", "adsorbate_formula": "O4Ru", "surface": "TiN(111), with a full layer of O in the places of the next N, and H on one O in three", "series": ["Adsorption of compounds of Ru on TiN(111), with a full layer of O in the places of the next N, and H on one O in three, changing the ligands", "Adsorption of RuO4 on the metals, nitrides and oxides that meet in selective deposition, changing the surface", "Adsorption of RuO4 on TiN(111), changing how the surface is ended"], "definition": "The energy of the slab with one adsorbate, less those of the relaxed clean slab and the free adsorbate, so that a negative one means binding. It has no zero-point, thermal or spin–orbit term.", "method": "Plane-wave PAW DFT, with a dipole correction and Gaussian smearing of 0.2 eV, extrapolated to none. r²SCAN+rVV10 relaxed the slabs at a cutoff of 570 eV with a shifted 2×2 mesh, and their energies are single points with a shifted 3×3 mesh. rev-vdW-DF2 and vdW-DF2 each relaxed the lowest structure and its references again, with no search of its own (so a looser form may be lower in it) and with the slab scaled to its own lattice, at 510 eV (570 for vdW-DF2). The free adsorbate is in a box, at Γ with 0.01 eV of smearing. The DFT code's cutoffs are the middle of a smooth edge, and its single points have its search for lower electronic states. The slab's runs have no spin, and that with the adsorbate was tested for a magnetic state.", "slab": "The slab was cut from the bulk crystal, with 7 atomic layers, of which 4 are Ti. The lowest 3 are held at the bulk's places. A held layer of O covers its back. Its cell has 48 Ti, 36 N, 24 O and 4 H, and one adsorbate on one side, which is 1.08 per nm².", "search": "The learned potential PET-MAD with D3 and another learned potential proposed poses from 208 starts and 48 further moves. DFT took a few steps in 9 trials, and went on to relax 3. The search was for the whole molecule, and didn't look for its reactions, whose products may lie much lower. Starts were put in contact, so a barrier may lie between the gas and a structure here.", "known_errors": "This sort of face wasn't checked against measurements. On others r²SCAN+rVV10 mostly bound small adsorbates too strongly, with mean errors of 23% for atoms, radicals and CO on bare metals, 31% for other molecules there and 41% on bare conducting compounds. Against the RPA on its own structures, on Cu, Ru, Mo and TiN, r²SCAN+rVV10 bound molecules more strongly by 0.42 eV on average (44%, in 38 cases), and atoms and radicals by 0.45 eV (12%, in 17). rev-vdW-DF2 did so by 21% and 13%. In 70 random cases, two searches that were at least as thorough as this one differed by over 0.05 eV in five (by up to 1.2 eV, or about 50%), and in a sixth only one of them found a minimum with the molecule whole. So a lower structure is missed in a few per cent or more. In 25 cases, 1.3 to 2 times the area moved the energy by 0.02 eV on average (1%), and 0.19 at most. On ten metallic faces two more held layers moved CO's and O's energies by 0.06 eV on average (2%), and by 0.13 at most.", "notes": ["The full, ordered layer is an idealised ending."], "doubts": ["Some of these results are doubtful; see the notes after them."], "adsorption_energy_eV": {"r²SCAN+rVV10": -4.02, "rev-vdW-DF2": -3.03, "vdW-DF2": -4.83}, "agreement": "The 3 functionals agree on the sign. They span 1.80 eV, or 45% of r²SCAN+rVV10's value.", "in_r²SCAN+rVV10": {"geometry": {"about": "A bond here is a distance within 0.4 Å of the sum of two covalent radii, or 0.3 Å with H.", "binding": "2 of its O are each bonded to 1 Ti of the surface; 1 of its O is bonded to 2 Ti of the surface. Within the slab 6 Ti–N bonds opened.", "bonds_to_the_surface": {"adsorbate O (which had bonds to 1 Ru) to surface Ti (which had 3 N and 3 O among its neighbours)": {"ang": [1.77, 1.78, 1.96, 1.97], "bond_index_ICOBI": [1.26, 1.19, 0.64, 0.59]}}, "height_of_its_lowest_O_over_the_outermost_O_ang": 1.96, "its_most_changed_bonds_free_and_adsorbed_ang": {"Ru–O": [[1.682, 2.009], [1.682, 1.97], [1.682, 1.957], [1.682, 1.639]]}, "largest_move_in_the_slab_but_for_H_ang": {"Ti": 2.05}, "shortest_distance_to_its_periodic_images_ang": 7.2}, "parts_of_the_energy_eV": {"straining_the_slab": 7.31, "straining_the_adsorbate": 6.76, "joining_the_two_in_those_shapes": -18.09}, "rVV10's_term_within_the_whole_eV": -0.08, "bader_charges_e": {"net_on_the_adsorbate's_atoms": -2.12, "at_its_closest_bonds_before_and_after": {"adsorbate O (which had bonds to 1 Ru)": [-0.61, -0.99], "surface Ti (which had 3 N and 3 O among its neighbours)": [1.99, 2.22]}}, "dipole_of_the_free_adsorbate_debye": 0.0, "work_function_clean_and_covered_eV": [3.53, 4.93], "d_band_centre_of_the_clean_site_from_the_fermi_level_eV": {"Ti": 0.76}, "vibrations": {"about": "Harmonic and unscaled. The slab is fixed but for atoms bonded to the adsorbate (unless 6.5 or more times as heavy as their partner), so some modes are partly the slab's. The zero-point change is with all of it fixed. The adsorbed list has only modes with over 12% of their kinetic energy on the adsorbate. Modes against the surface are rough, and those under 100 cm⁻¹ aren't listed.", "free_per_cm": [987, 986, 986, 966, 363, 363, 363, 336, 336], "adsorbed_per_cm": [1011, 754, 716, 593, 532, 518, 485, 451, 442, 362, 331, 287, 267, 244, 235, 195, 150, 125, 113], "change_of_zero_point_energy_on_adsorption_eV": 0.02}, "other_relaxed_structures": [{"binding": "2 of its O are each bonded to 1 Ti of the surface. It accepts 1 hydrogen bond. Within the slab 3 Ti–N bonds opened.", "closest_bonds": ["adsorbate O (which had bonds to 1 Ru) to surface Ti (which had 3 N and 3 O among its neighbours), 1.82 Å", "adsorbate O (which had bonds to 1 Ru) to surface Ti (which had 3 N and 3 O among its neighbours), 1.83 Å"], "energy_from_the_same_zero_eV": -3.42}, {"binding": "It has become HO4Ru (with H from the slab, bonded to the surface's Ti). Within the slab 6 Ti–N and 1 O–H bonds opened.", "energy_from_the_same_zero_eV": -3.98}], "structure": {"about": "In Å, from the slab's nearest atom, with z along the outward normal.", "cell_ang": [[10.347, 0.0, 0.0], [-5.174, 8.961, 0.0], [0.0, 0.0, 27.0]], "adsorbate": ["Ru 1.48 0.53 2.49", "O 0.63 1.57 1.00", "O 0.46 -0.83 1.49", "O 2.95 1.44 1.59", "O 1.51 0.43 4.13"], "nearest_atoms_of_the_slab": ["Ti 0.00 0.00 0.00", "Ti 2.29 1.76 -0.04", "H -1.22 2.27 -0.04", "H 4.81 1.70 0.01", "O -1.08 1.71 -0.83", "O 1.67 0.16 -0.84", "H 1.59 -2.71 0.04", "O 4.26 1.75 -0.79", "O 1.62 3.29 -0.92", "O -1.06 -1.26 -0.92", "O 1.59 -2.74 -0.92", "Ti -0.02 3.17 -2.13", "N 0.76 -1.29 -3.26", "N 0.68 1.80 -3.34"]}}, "as_the_other_functionals_relaxed_it": {"rev-vdW-DF2": {"lattice_longer_by_percent": 0.1, "bond_from_its_O_to_Ti_ang": 1.78}, "vdW-DF2": {"lattice_longer_by_percent": 2.5, "bond_from_its_O_to_Ti_ang": 1.8}}, "orbital_levels_from_the_vacuum_eV": {"about": "An empty level within 1.2 eV of the vacuum is left out.", "r²SCAN+rVV10": {"free_adsorbate": {"highest_filled": -9.23, "lowest_empty": -5.73}}}, "notes_on_the_results": {"doubts": ["It counts as whole, but has 1 Ru–O bond stretched by over 18%, and so has gone part of the way to a reaction."]}, "runs_below": "They are those on the slab with its adsorbate, and any that ran out of memory. The references' had like inputs, and are left out with their warnings. The first steps were stopped after six on purpose, which the DFT code can call a failure.", "run_times": ["relaxations with a learned potential, and not DFT (117 atoms): 30 s on one shared H100.", "search for poses with the learned potential PET-MAD-S 1.6.0 and D3 (117 atoms): 1,142 s on 16 vCPUs (AMD EPYC).", "r²SCAN+rVV10 first steps from several poses in the DFT code, 3 runs (117 atoms): 122 to 537 s each on 8 vCPUs (AMD EPYC).", "r²SCAN+rVV10 relaxation, 3 runs (117 atoms): 64 to 244 s each on 8 vCPUs (AMD EPYC).", "r²SCAN+rVV10 forces at displaced structures, for vibrations, in the DFT code (117 atoms): 1,741 s on 8 vCPUs (AMD EPYC).", "r²SCAN+rVV10 single point (117 atoms): 687 s on 16 vCPUs (AMD EPYC).", "r²SCAN+rVV10 single point, 2 runs (117 atoms): 319 to 635 s each on 8 vCPUs (AMD EPYC).", "rev-vdW-DF2 relaxation (117 atoms): 107 s on 8 vCPUs (AMD EPYC).", "rev-vdW-DF2 single point (117 atoms): 80 s on 8 vCPUs (AMD EPYC).", "vdW-DF2 relaxation (117 atoms): 215 s on 8 vCPUs (AMD EPYC).", "vdW-DF2 single point (117 atoms): 111 s on 8 vCPUs (AMD EPYC)."]}